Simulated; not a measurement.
{"formula": "CaMgSb2", "space_group": "Pnma", "property": "optical response and colour of a metal", "method": {"name": "r²SCAN+rVV10", "program": "dft", "known_error": "In our tests on 21 metals, its reflectance near 633 nm missed the measured one by 4 percentage points in the median, but by 19 to 28 in copper, TiN and AuAl₂, and in an earlier test by 38 in VN."}, "notes": ["The spectrum is that of independent particles, without local fields or spin–orbit coupling. The free electrons' damping isn't calculated, but taken as 0.1 eV. The transitions between bands are smeared by 0.1 eV, and their lifetimes, which would smooth peaks and dips, are left out.", "A reflectance is a flat surface's at normal incidence, and the colour is that of its mirror reflection in daylight. They and ε are means over polarisations. The film is free-standing and has that mean ε, and the sunlight is AM1.5G. The sphere is far smaller than the wavelength, and a value for a range is a mean over photon energy. The dip is the lowest clear local minimum from 390 to 750 nm, and its place is only rough."], "caution": "Some of these results are doubtful; see the notes after them.", "values": {"unscreened_plasma_energy_of_free_electrons_eV": null, "polarisation_of_plasmon_and_onset": "none, as they are those of the mean ε", "lowest_plasmon_eV": null, "interband_onset_eV": null, "reflectance_percent": {"450 nm": 42, "550 nm": 35, "633 nm": 39, "650 nm": 41}, "permittivity_at_633_nm": {"ε1": 6.7, "ε2": 8.5}, "dip_in_reflectance": {"wavelength_nm": 560, "reflectance_percent": 35}, "interband_ε2": {"0.5 eV": 20, "0.75 eV": 21, "1 eV": 17, "1.25 eV": 16, "1.5 eV": 19, "2 eV": 8.3, "3 eV": 16, "5 eV": 8.4}, "colour_CIELAB": {"L*": 67, "a*": 5, "b*": -7, "C*": 9}, "sunlight_absorbed_by_an_opaque_piece_percent": 56, "daylight_through_a_10_nm_film_percent": 44, "width_of_hyperbolic_range_eV": 0.0, "absorption_of_a_small_sphere_in_water_um2_per_um3": {"400 to 700 nm": 11, "700 to 1350 nm": 4.3}, "mean_interband_ε2_from_800_to_2500_nm": 19}, "structure": {"cell": {"a": 22.637, "b": 4.392, "c": 4.436}, "sites": [["Ca", "4c", 0.1088, 0.25, 0.2273], ["Mg", "4c", 0.2503, 0.25, 0.7292], ["Sb", "4c", 0.0017, 0.25, 0.7174], ["Sb", "4c", 0.331, 0.25, 0.2291]], "relaxed_in": "r²SCAN+rVV10", "starting_structure": "a calculated one from the Alexandria database"}, "ground_state": {"method": "r²SCAN+rVV10", "program": "dft", "energy_above_hull_meV_per_atom": 43, "magnetic_order": "none"}, "notes_on_the_results": {"notes": ["In this method it is a semimetal, whose few free carriers depend on how the Fermi level is smeared. Their plasma energy comes out about 1.2 eV (0.2 along a, 1.9 along b and 0.8 along c), which is too rough to count as a value, and the plasmon gets none either.", "Up to 8 eV, the mean ε₂ of the transitions between bands has local peaks of 25 at 0.6 eV, 22 at 1.4 eV and 19 at 3.6 eV. It is already over 1 at 0.3 eV, the lowest energy that is looked at, so no onset is given.", "At 633 nm, by axis, ε is 17 + 5.1i along a, 1.6 + 7.2i along b and 1.3 + 13i along c. Depending on the polarisation, it reflects 39% along a, 33% along b and 45% along c, a contrast of 12 points.", "Between 0.5 and 5 eV, a small sphere of it in water absorbs with its most prominent peak at 1.94 eV, where its cross-section for each volume is 12 μm² per μm³ and ε is 1.2 + 7.4i for the polarisation that absorbs most. By 5 eV that cross-section has risen further, to 61. The sphere's plasmon needs ε₁ near −3.5 and a small ε₂.", "From 1.37 eV to 1.87 eV, ε₁ is negative for one polarisation and positive for another, and that is the widest of several such stretches. But to count as hyperbolic it has to be larger in size than ε₂ in both, and no such range is 0.05 eV wide. Within that stretch it comes nearest at 1.56 eV, where ε is 15 + 2.4i along a, −6.2 + 16i along b and −2.4 + 26i along c.", "The remaining notes are on the crystal's structure and ground state.", "The ground state's bands, in r²SCAN+rVV10, touch or overlap only slightly, and that functional can close a real gap."]}, "run_times": {"this_property": ["r²SCAN+rVV10 single point with independent-particle optics (16 atoms, 72 k-points, 36-point k-mesh for the optics, 240 bands, k·p interpolation between the k-points): 7.8 min on 4 vCPUs (Intel Xeon)."]}}